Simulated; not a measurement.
{"formula": "RbOsCl2F6", "space_group": "Pmmn", "property": "refractive index and optical absorption", "method": {"name": "r²SCAN+rVV10 by independent particles, moved to HSE06's gap, without excitons, local fields, phonons or spin–orbit coupling", "program": "dft", "known_error": "We have no test on magnets, and in our tests on 54 other crystals with direct gaps over 1.2 eV, it missed the refractive index measured below the gap by 3% on average."}, "notes": ["In a magnet one shift for all transitions is crude, and those within an ion's own shell, which colour many such crystals, are missing. Local fields would lower the index and the absorption most for light polarised perpendicular to its layers. In our tests on four layered semiconductors, that index less the one within the layers was 0.2 to 0.6 too high, so a large birefringence may be half the real one, and a small one many times too small or of the wrong sign. If p, d or f levels of Os form a band edge, spin–orbit coupling mixes them, which can brighten a weak or forbidden transition, though not one that parity forbids.", "Spin–orbit coupling, which is left out, may change the gap and this spectrum.", "The onsets share the error of HSE06's gap. In our one test on a magnet of a 4d or 5d metal HSE06's gap was about 2 eV wider than the measured one, and in 44 magnetic insulators of 3d metals it missed by 0.7 eV on average.", "Coordinates of k are in the reciprocal axes of the conventional cell.", "The remaining notes are on the crystal's structure and ground state.", "Without a U, the gap in r²SCAN+rVV10 of a compound with moments on an open d shell can be several times too narrow.", "With spin–orbit coupling a gap in r²SCAN+rVV10 is usually too narrow, so it needn't be nearer the real one than the gap without.", "The magnetic orders were compared without spin–orbit coupling, which is strong on Os, and can change which is lowest.", "r²SCAN+rVV10 can choose the wrong magnetic order, or give one to a crystal that really has none."], "caution": "The crystal's structure or ground state is in some doubt; see the notes after the results.", "structure": {"origin_choice": 2, "cell": {"a": 6.268, "b": 7.409, "c": 8.414}, "sites": [["Rb", "2a", 0.25, 0.25, 0.0869], ["Os", "2b", 0.25, 0.75, 0.3239], ["Cl", "4e", 0.25, 0.615, 0.7924], ["F", "4e", 0.25, 0.4956, 0.3199], ["F", "4f", 0.5348, 0.25, 0.5238], ["F", "4f", 0.5362, 0.25, 0.8398]], "relaxed_in": "r²SCAN+rVV10", "starting_structure": "a calculated one from the Alexandria database"}, "values": {"refractive_index_at_long_wavelengths": 1.58, "electronic_permittivity": 2.48, "refractive_index_at_589_nm": 1.6, "refractive_index_at_589_nm_by_polarisation": {"along a": 1.56, "along b": 1.68, "along c": 1.54}, "birefringence_at_long_wavelengths": 0.126, "birefringence_at_589_nm": 0.135, "abbe_number": 40, "onset_of_direct_absorption_at_1_per_μm_eV": 3.81, "onset_above_band_gap_eV": 0.18, "onset_of_direct_absorption_at_10_per_μm_eV": 6.44, "direct_absorption_at_589_nm_per_μm": 0, "efficiency_of_an_ideal_solar_cell_0.5_μm_thick_by_direct_absorption_percent": 0.3}, "ground_state": {"method": "r²SCAN+rVV10", "program": "dft", "energy_above_hull_meV_per_atom": 84, "magnetic_order": "antiferromagnetic"}, "notes_on_the_results": {"notes": ["Every transition is moved up by 1.65 eV, which makes the least direct gap 3.70 eV, as in HSE06. The band gap in HSE06 is 3.62 eV, and without phonons nothing is absorbed between the two.", "The transition across r²SCAN+rVV10's least direct gap, at the zone-boundary point k = (0, 0.5, 0), is forbidden or nearly so: its Kane energy 2|p|²/m is under 0.01 eV. No transition at that point up to 3.0 eV higher has a mean Kane energy of 1 eV.", "The polarisations' onsets lie close together: their spread, from where one reaches 1 per μm to where all do, is 0.06 eV.", "Up to 11 eV, the mean ε₂, smoothed by 0.1 eV, has 7 peaks, of which the lowest in energy and the most prominent are 0.40 at 3.9 eV, 5.3 at 7.1 eV, 5.2 at 9.8 eV and 2.8 at 10.7 eV.", "The remaining notes are on the crystal's structure and ground state.", "The crystal's relaxation moved far from the starting structure."]}, "run_times": {"this_property": ["HSE06 single point with band energies (20 atoms, 24 k-points, bands at 4 k-points, spin-polarised): 75 s on 16 vCPUs (Intel Xeon).", "r²SCAN+rVV10 single point with independent-particle optics (20 atoms, 120 k-points, 60-point k-mesh for the optics, 167 bands, k·p interpolation between the k-points, spin-polarised): 85 s on 16 vCPUs (Intel Xeon).", "r²SCAN+rVV10 single point with independent-particle optics (20 atoms, 120 k-points, 1 k-point for the optics, 42 empty bands, spin-polarised): 67 s on 16 vCPUs (Intel Xeon).", "Together these used 61 vCPU-minutes."]}}